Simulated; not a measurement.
{"formula": "BaSe2", "space_group": "C2/c", "property": "point defect", "of": {"defect": "F on Se's site"}, "method": {"name": "HSE06 supercell at one k-point, with the atoms held where r²SCAN+rVV10 left them after a search in PBEsol, and corrected for its size", "program": "VASP 6.6.1, with our DFT code for the band gap and the permittivities, and pydefect 0.10.1 for the correction", "known_error": "Twenty donors' levels were 0.13 eV from measured ones on average, but the eight deeper than 0.1 eV were 0.3 off and the worst 1.2; it binds localised holes less deeply than our study in r²SCAN, by up to 2 eV in the widest gaps."}, "notes": ["Charges from +1 to −1 were calculated, in a supercell of 48 atoms whose images lie 9.9 Å apart. There, at one mean-value k-point, away from Γ, VASP relaxed eleven defect structures with PBEsol, and then, with r²SCAN+rVV10, the best at each charge that the defect held. A relaxation stops, often at its first step in the second functional, once it is predicted to gain under 4 meV more in the first or 8 meV in the second, and that gain is counted. One that runs out of steps may have up to 50 meV left. The size correction (after Kumagai and Oba) uses a static permittivity of 8.4 to 13.5 by axis.", "Only the nearest neighbours are listed, so longer bonds may be left out."], "caution": "Some of these results are doubtful; see the notes after them.", "structure": {"cell": {"a": 9.775, "b": 4.915, "c": 9.314, "beta": 117.87}, "sites": [["Ba", "4e", 0, 0.1279, 0.25], ["Se", "8f", 0.1567, 0.3711, 0.0271]], "relaxed_in": "r²SCAN+rVV10", "starting_structure": "a measured one from the Crystallography Open Database"}, "values": {"host_band_gap_eV": 1.64, "stable_charges": [1, 0, -1], "transition_levels": [{"charges": "+1/0", "above_valence_band_eV": 0.45, "below_conduction_band_eV": 1.19}, {"charges": "0/-1", "above_valence_band_eV": 0.61, "below_conduction_band_eV": 1.03}]}, "ground_state": {"method": "r²SCAN+rVV10", "program": "our DFT code", "energy_above_hull_meV_per_atom": 11, "magnetic_order": "none"}, "notes_on_the_results": {"notes": ["VASP then ran HSE06 on three of the defect's structures and on the perfect cell, with the atoms held. Those are the states that were stable in r²SCAN or might become so, and the hybrid hasn't tested any other charge. The valence-band top is the perfect cell's highest level, moved by r²SCAN's step from its k-point to the true top, and the gap of 1.6 eV is HSE06's by our DFT code.", "As the Fermi level rises through the gap, the defect's charge goes from +1 to 0, then −1. (+1/0) lies 0.45 eV above the valence-band top and 1.19 eV below the conduction-band bottom. (0/−1) lies 0.61 eV above the valence-band top and 1.03 eV below the conduction-band bottom.", "Counting from the valence-band top, the study from r²SCAN+rVV10's energies, in the same gap, has (+1/0) unsettled at 0.36 eV; (0/−1) at 0.57 eV. That study's energy at a charge of 0 isn't plain r²SCAN's, whose self-interaction tends to spread a carrier. The trapped hole's energy is taken from its orbital, as calculated in the same structure without that carrier.", "At a charge of +1, it has 3 Ba at 2.59 to 2.86 Å and 1 Se at 3.11 Å, where Se had 2 Se at 2.42 to 3.13 Å (of which 1 Se is now 3.78 Å away), and lies 0.8 Å off the site, and one Se atom has moved 1.1 Å away from the defect's site. At a charge of 0, with one unpaired electron and 79% of the atoms' spin on three Se, it has 3 Ba at 2.64 to 2.81 Å and 2 Se at 2.95 to 3.19 Å, where Se had 2 Se at 2.42 to 3.13 Å, and lies 0.8 Å off the site. At a charge of −1, it has 3 Ba at 2.61 to 2.83 Å and 1 Se at 2.88 Å, where Se had 1 Se at 2.42 Å (of which 1 Se is now 3.27 Å away), and lies 0.9 Å off the site.", "With self-interaction taken out, the study in r²SCAN traps a hole 0.57 eV from the valence-band top, at a charge of 0. Methods can differ by half an eV or more on such a carrier, even on one structure.", "The charge 0 is stable by only 0.08 eV, which is within this method's error, so it may not be stable at all.", "The remaining notes are on the crystal's structure and ground state.", "At its size, the gap in r²SCAN+rVV10 is typically 20 to 40% too narrow, by our tests, and can be under half the real one."]}, "run_times": {"this_property": ["Our DFT code, r²SCAN single point, 2 runs (6 atoms): 7 s (60 k-points) and 14 s (240 k-points) on 4 vCPUs (AMD EPYC).", "Our DFT code, r²SCAN single point with band energies, 5 runs (6 atoms): from 6 s (60 k-points, bands at 15 k-points) to 15 s (60 k-points, bands at 103 k-points) on 4 vCPUs (AMD EPYC), summing to 53 s.", "Our DFT code, HSE06 single point with band energies (6 atoms, 81 k-points, bands at 7 k-points): 2.0 min on 16 vCPUs (AMD EPYC).", "Our DFT code, r²SCAN DFPT Γ-point phonons, permittivity and Born charges with their ground state (6 atoms, 120 k-points, 800-point k-mesh for the density and further k-points of its own for the field's response): 2.3 min on 16 vCPUs (AMD EPYC).", "pydefect, finite-size charge corrections, 28 runs: 2 to 5 s each on 4 vCPUs (AMD EPYC), summing to 88 s.", "Its runs, timed or not, include those on the perfect crystal, and the semilocal search for the defect's structures."]}}